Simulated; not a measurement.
{"formula": "Tl3NpI8", "space_group": "C222", "property": "orbital make-up of the electronic states", "method": {"name": "r²SCAN+U (U = 1 eV on Np), with Löwdin's projections of the states", "program": "dft", "known_error": "We haven't tested it with a U on an f shell, and without a U another choice of orbitals often changes a share by 10 to 60% of itself, and typically moves a centre by 0.1 eV, or by 0.3 for an early metal's d and 0.7 for a metal's p."}, "notes": ["The DFT code projects the states on free atoms' orbitals, made orthogonal by Löwdin's method, and our own script averages over energy, so counts and shares are approximate.", "A shell's centre is the mean energy of the middle 80% of its filled states, over all its element's atoms, and its marks are the means around their 10% and 90% points. Its count includes its share of the bonds, so a formally empty shell has one too.", "Energies are from the Fermi level, and states are counted down to −12 eV, or −17 for Tl 6s, Tl 6p, Np 6d and I 5p. A shell may have gaps between its marks, so its centre is a mean and needn't be a level. Weight in a distant band can pull a mark far out, and the centre too.", "The U lowers the filled states of the shell that it acts on and raises the empty ones, so these figures depend on its size.", "In reality the 5f states of Np are much changed by spin–orbit coupling and by correlation, which are left out, so their figures are only a rough guide.", "Densities of states are of both spins, and are converged to about 5%, except beside narrow peaks and in dips. Those at the Fermi level are averaged over about 0.1 eV, so beside a steep edge they take in its tail.", "The rest of the states lies in shells that aren't named, such as most elements' outer s, or in no orbital, as between the atoms. Most metals' empty p shells aren't projected on, so their neighbours' counts and shares take in part of that weight.", "The d shell of Np is wide enough to take in part of the neighbours' states, so its weight in the filled states and at the Fermi level can be too high.", "These states are calculated without spin–orbit coupling, which would split I 5p and Tl 6p.", "The remaining notes are on the crystal's structure and ground state.", "The ground state's moments on neptunium are the spins alone, without the orbital moments that spin–orbit coupling brings. The real moments on neptunium, and their order, may be quite different, or they may vanish.", "r²SCAN+U can choose the wrong magnetic order, or give one to a crystal that really has none."], "caution": "The crystal's structure or ground state is in some doubt; see the notes after the results.", "values": {"filled_shells": {"Tl 6s": {"electrons_per_atom": 1.9, "centre_eV": -4.31, "lower_mark_eV": -5.5, "upper_mark_eV": -0.5}, "Tl 6p": {"electrons_per_atom": 1.1, "centre_eV": null, "lower_mark_eV": null, "upper_mark_eV": -1.2}, "Np 6d": {"electrons_per_atom": 2.3, "centre_eV": null, "lower_mark_eV": null, "upper_mark_eV": -1.5}, "Np 5f": {"electrons_per_atom": 3.9, "centre_eV": -1.98, "lower_mark_eV": -2.4, "upper_mark_eV": -1.1}, "I 5p": {"electrons_per_atom": 5.2, "centre_eV": -1.69, "lower_mark_eV": -3.0, "upper_mark_eV": -0.7}}, "states_at_the_fermi_level_per_eV_per_atom": 0.34, "mean_states_per_eV_per_atom_in_ranges_from_the_fermi_level": {"−1.5 to 0 eV": 1.22, "−0.3 to 0 eV": 0.3, "0 to 0.3 eV": 0.23, "0 to 1.5 eV": 0.28}, "shares_at_the_fermi_level_percent": {"I 5p": 60, "Tl 6s": 27, "Tl 6p": 6, "Np 5f": 3, "Np 6d": 2, "the rest": 2}, "states_at_the_fermi_level_per_eV_per_atom_of_its_element": {"Tl 6s": 0.37, "Tl 6p": 0.085, "Np 6d": 0.098, "Np 5f": 0.11, "I 5p": 0.31}}, "structure": {"cell": {"a": 8.933, "b": 13.174, "c": 9.673}, "sites": [["Tl", "2a", 0, 0, 0], ["Tl", "4k", 0.25, 0.25, 0.774], ["Np", "2d", 0, 0, 0.5], ["I", "4g", 0, 0.2663, 0], ["I", "4h", 0, 0.229, 0.5], ["I", "8l", 0.2422, -0.0037, 0.7174]], "relaxed_in": "r²SCAN+U (U = 1 eV on Np)", "starting_structure": "a calculated one from the Alexandria database"}, "ground_state": {"method": "r²SCAN+U", "program": "dft", "energy_above_hull_meV_per_atom": 70, "magnetic_order": "ferromagnetic", "kind_of_order_is_decided_in_this_method": false}, "notes_on_the_results": {"notes": ["Part of Tl 6p lies far down, among the s bands, which pull its lower mark down to −12.0 eV, and can pull its centre too, which comes out at −3.80 eV, so neither is given as a value.", "Part of Np 6d lies far down, among the s bands, which pull its lower mark down to −12.1 eV, and can pull its centre too, which comes out at −3.51 eV, so neither is given as a value.", "Within 1.5 eV of the Fermi level the density of states, per eV and atom and averaged over about 0.1 eV, is highest (2.44) at −1.05 eV. It stays above half of that from −1.88 to −0.88 eV, which reaches beyond those 1.5 eV. Within 1.5 eV of the Fermi level it is lowest (0.009) at the upper end of that range.", "The remaining notes are on the crystal's structure and ground state.", "The magnetic order is undecided, since the lowest states are too close to rank with confidence. The spins lie 8.0 Å or more apart and hardly couple, so they would be paramagnetic at all but the lowest temperatures.", "The electrons with a U may settle in several states, and this is the lowest that a search found in this cell.", "The crystal comes out as a metal with its U, which suits insulators: a U favours moments, and an order of charges or orbitals that would open a gap can be missed."]}, "run_times": {"this_property": ["r²SCAN+U single point with density of states (12 atoms, 100 k-points, 567-point k-mesh for the density of states, spin-polarised): 10 min on 16 vCPUs (Intel Xeon)."]}}